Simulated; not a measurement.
{"material": "amorphous SiO₂/largely crystalline HfO₂ with an oxide layer of Ge, at 10.9×10¹⁴ cations/cm²", "family": "thinner and thicker dipole layers between amorphous silica and largely crystalline hafnia", "design": {"dopant": "Ge", "codopant": null, "share": 50, "cations": 12}, "added_cations_1e14_per_cm2": {"Ge": 10.88}, "method": "Learned potentials made this structure. NEP89 quenched the two films, and PET-MAD relaxed them, and then, with every mass set to 25 u, melted the middle of the stack at 5000 K, held it at 3200 K for 4.5 ps, cooled it to 1400 K in 9 ps and then to 100 K, and relaxed it. r²SCAN at 500 eV (PAW, Γ point, dipole correction) then relaxed it for up to 12 steps, towards 0.12 eV/Å. Atoms tagged 0 stayed where the potentials put them, and those tagged 2 moved as one body. The undoped stacks' and crystalline oxides' values were calculated beforehand in the DFT code, with the same PAW files. A threshold shift is the vacuum step of a blank, which is the same stack with a layer of HfO₂, less this stack's. The blank's layer has as many cations as this one. What HSE06 adds to the blank is taken from a blank with eight. No cell was tested for whether bonds still join the silica to the hafnia.", "check_against_measurements": "At this dose the method failed its check. With La, Al and Y, mean shifts from the blank were 0.37 V off, where predicting no shift gives 0.29, though the three came out in the measured order. From the stack with no layer, which wasn't the check's zero, they were 0.20 V off. The measured values were interpolated or scaled from other doses, and the other elements and quantities are unchecked at this one. No measured shift was compared for Ge.", "limits": "There is no silicon channel, gate metal or fixed charge, and the layer was put at the interface by hand. The potentials have no explicit long-range electrostatics. PET-MAD's energies favour large dipoles more than r²SCAN's do, so it probably exaggerates differences between layers. The slab's free faces can set its gap. The melt's height is fixed by an assumed volume for each oxide, which the added thickness mostly repeats.", "note": "This is one small glass. Its step scatters from glass to glass by 0.6 to 1.2 V, depending on the layer, so only the mean of many is a prediction. A state's shares are as the DFT code divides it among the atoms, and another division would give other shares.", "zero_of_the_shifts": "The blank only adds HfO₂ to HfO₂, which should shift nothing, yet its vacuum step lies 0.41 ± 0.05 V from that of the stack with no layer, for an unknown cause. So the zero of these shifts is unsure by about that much, and those from the blank were mostly more negative than the measured ones. This layer's mean shift is negative from the blank and positive from the stack with no layer, so the calculation doesn't show which way it moves a threshold.", "threshold_shift_of_all_cells_V": {"mean": -0.323, "standard_error": 0.074, "cells": 127, "mean_from_the_stack_with_no_layer": 0.088}, "r2SCAN": {"vacuum_step_hafnia_less_silica_eV": -1.379, "slab_gap_eV": 3.774, "highest_filled_state_shares": {"O": 0.95, "Si": 0.0, "Hf": 0.05, "Ge": 0.0}, "lowest_empty_state_shares": {"O": 0.6, "Si": 0.02, "Hf": 0.07, "Ge": 0.31}, "threshold_shift_V": -0.364, "largest_force_left_eV_per_angstrom": 0.084, "dopants": {"Ge": {"effective_coordination_number": 4.09, "oxygen_bond_angstrom": 1.764, "share_of_its_oxygens_on_Si": 0.23, "share_of_its_oxygens_on_Hf": 0.62}}, "Si_O_Si_bridges": 42, "oxygens_on_one_Si": 12, "O_O_bonds": 0}, "structure_from_the_learned_potentials": {"cell_angstrom": [10.5, 10.5, 30.0], "elements": "O O O O Si O O Si Si Si O O Si O O O O Si Si O O O O O Si Si O Si O O O O O Si Si Si O Si Si Si Si O O O O O O Si O O O O O O O O O O Si Si Si O O Si O O Si O O O Si O O O O O Hf O O Hf O O O O Hf O O O O O O O Hf O Hf O Hf O O Hf O O Hf Hf Hf Hf O Hf Hf O O Hf O O Hf O O O O O O Hf Hf O Hf O O O O O Hf Hf Hf O O Hf O Hf O O Hf O O O O O Ge Ge O O Ge Ge O O O O O O Ge O O O O Ge Ge O Ge O Ge O O O O Ge O Ge O O O Ge", "tags": "101101000001100010010001011001010111111110001101100101011110111010010001211112222122122111112211122211121112211212122121211121121212222212211222111111111111111111111111111111111111", "positions_angstrom": [[2.635, 8.094, 8.97], [8.428, 9.501, 7.204], [1.189, 2.546, 9.41], [10.284, 4.565, 17.338], [6.46, 1.243, 5.727], [9.367, 2.065, 11.253], [7.334, 5.438, 5.444], [0.918, 10.482, 6.241], [5.293, 10.36, 7.972], [8.407, 6.592, 5.902], [3.147, 2.494, 5.81], [0.986, 3.114, 12.098], [7.665, 4.904, 11.932], [2.041, 4.934, 5.78], [6.105, 4.55, 7.694], [6.341, 0.931, 7.32], [5.334, 10.27, 9.596], [0.314, 2.493, 8.054], [7.405, 8.448, 7.899], [0.904, 10.056, 11.136], [0.814, 1.424, 6.964], [8.409, 8.034, 5.072], [5.873, 8.886, 7.51], [4.832, 5.248, 9.896], [0.693, 5.272, 6.648], [6.064, 8.975, 10.318], [6.409, 9.126, 11.901], [3.574, 0.929, 5.855], [9.287, 2.164, 8.447], [6.897, 3.839, 11.001], [3.861, 0.274, 7.331], [5.003, 7.782, 10.122], [2.281, 0.068, 5.343], [10.147, 9.319, 10.456], [1.118, 3.782, 17.896], [1.937, 2.73, 10.837], [9.529, 3.104, 13.84], [1.168, 7.913, 8.304], [8.815, 1.451, 9.853], [9.898, 3.217, 12.257], [3.42, 7.915, 10.375], [7.872, 6.982, 7.395], [10.147, 10.115, 5.293], [5.003, 0.852, 5.057], [9.294, 8.804, 11.726], [0.044, 8.087, 9.475], [0.218, 3.897, 7.313], [6.122, 2.439, 10.718], [3.3, 9.216, 11.33], [9.927, 5.966, 5.877], [1.153, 6.205, 7.876], [7.418, 8.561, 9.512], [7.592, 0.254, 5.067], [9.441, 0.151, 14.16], [3.555, 4.084, 7.821], [7.229, 1.42, 10.136], [4.498, 3.115, 14.75], [4.942, 3.845, 17.508], [2.338, 10.43, 11.742], [6.264, 4.364, 6.062], [3.835, 5.218, 11.187], [9.353, 10.454, 9.665], [9.257, 4.638, 11.767], [4.898, 4.13, 8.734], [8.288, 0.791, 21.22], [6.743, 2.852, 5.612], [3.355, 4.049, 6.195], [2.95, 6.585, 11.162], [0.94, 9.397, 7.445], [4.732, 4.597, 5.507], [8.635, 9.6, 5.594], [4.538, 5.025, 12.626], [4.579, 9.519, 23.127], [2.259, 3.973, 16.743], [2.688, 10.235, 18.953], [3.111, 4.263, 21.295], [7.046, 3.084, 17.756], [7.348, 0.773, 24.887], [2.05, 9.517, 22.921], [0.808, 2.519, 24.51], [7.347, 7.775, 24.899], [7.056, 1.838, 14.102], [7.347, 4.268, 24.893], [4.904, 4.273, 24.936], [5.373, 5.261, 14.404], [4.904, 7.767, 24.938], [4.583, 2.521, 23.122], [6.282, 7.5, 20.496], [1.484, 4.503, 19.347], [5.89, 2.245, 19.388], [9.605, 10.055, 17.055], [0.908, 7.523, 20.545], [6.053, 2.52, 24.516], [9.826, 9.519, 23.13], [1.034, 0.258, 17.821], [3.382, 2.478, 19.379], [4.545, 0.896, 18.636], [4.906, 0.772, 24.938], [7.299, 6.028, 22.938], [6.051, 9.519, 24.519], [7.044, 4.148, 15.882], [3.34, 7.911, 21.102], [2.087, 9.456, 20.753], [0.802, 6.02, 24.512], [1.994, 2.564, 20.827], [4.904, 7.921, 18.881], [0.311, 9.771, 19.656], [3.465, 7.77, 23.407], [6.047, 6.02, 24.519], [8.625, 4.087, 21.217], [8.553, 2.48, 18.874], [8.712, 7.771, 23.42], [0.647, 8.447, 13.897], [7.297, 9.521, 22.934], [7.156, 5.594, 20.787], [4.582, 6.022, 23.119], [10.16, 4.273, 24.94], [5.741, 4.485, 21.341], [2.101, 7.773, 24.885], [6.052, 1.361, 17.068], [9.828, 6.023, 23.126], [2.4, 6.062, 20.58], [7.129, 9.393, 20.794], [2.868, 0.76, 21.326], [3.468, 4.271, 23.404], [3.966, 5.782, 15.675], [3.154, 7.59, 17.876], [2.054, 2.522, 22.921], [1.208, 6.75, 16.153], [2.101, 4.267, 24.878], [4.792, 3.994, 19.666], [3.47, 0.77, 23.404], [8.716, 4.272, 23.419], [10.161, 0.771, 24.939], [9.83, 2.523, 23.126], [0.806, 9.517, 24.511], [8.745, 7.857, 21.247], [8.718, 0.771, 23.416], [2.101, 0.768, 24.875], [6.798, 4.756, 18.997], [8.106, 8.29, 17.272], [2.052, 6.026, 22.925], [10.159, 7.768, 24.943], [7.303, 2.526, 22.932], [5.417, 9.834, 19.826], [9.721, 7.247, 18.414], [9.593, 9.043, 13.426], [8.798, 0.44, 15.76], [2.352, 0.089, 13.355], [0.84, 2.187, 18.032], [5.35, 1.808, 13.784], [3.756, 3.088, 16.478], [4.815, 9.608, 17.341], [2.917, 3.969, 10.787], [2.742, 1.365, 11.14], [8.279, 9.118, 19.174], [5.831, 7.114, 14.012], [3.468, 1.435, 16.906], [9.867, 8.253, 19.904], [4.927, 0.257, 14.518], [6.397, 7.505, 17.699], [5.114, 2.7, 9.474], [1.483, 10.297, 16.01], [2.943, 7.07, 16.246], [5.642, 10.452, 16.09], [8.229, 8.126, 13.96], [10.273, 6.257, 16.954], [4.104, 5.967, 19.528], [7.988, 3.231, 14.692], [8.584, 2.127, 16.154], [0.13, 2.134, 20.668], [7.311, 6.451, 11.682], [8.883, 6.845, 16.134], [1.939, 9.431, 14.592], [3.203, 8.322, 15.026], [6.945, 7.733, 12.844], [5.282, 1.946, 12.046], [7.223, 4.532, 13.477], [7.333, 9.808, 15.949], [8.888, 2.379, 20.56]]}, "structure_after_r2SCAN": {"cell_angstrom": [10.5, 10.5, 30.0], "elements": "O O O O Si O O Si Si Si O O Si O O O O Si Si O O O O O Si Si O Si O O O O O Si Si Si O Si Si Si Si O O O O O O Si O O O O O O O O O O Si Si Si O O Si O O Si O O O Si O O O O O Hf O O Hf O O O O Hf O O O O O O O Hf O Hf O Hf O O Hf O O Hf Hf Hf Hf O Hf Hf O O Hf O O Hf O O O O O O Hf Hf O Hf O O O O O Hf Hf Hf O O Hf O Hf O O Hf O O O O O Ge Ge O O Ge Ge O O O O O O Ge O O O O Ge Ge O Ge O Ge O O O O Ge O Ge O O O Ge", "tags": "101101000001100010010001011001010111111110001101100101011110111010010001211112222122122111112211122211121112211212122121211121121212222212211222111111111111111111111111111111111111", "positions_angstrom": [[2.62, 8.057, 8.971], [8.428, 9.501, 7.204], [1.212, 2.524, 9.39], [10.282, 4.268, 17.132], [6.46, 1.243, 5.727], [9.394, 1.958, 11.221], [7.334, 5.438, 5.444], [0.918, 10.482, 6.241], [5.293, 10.36, 7.972], [8.407, 6.592, 5.902], [3.147, 2.494, 5.81], [1.027, 3.033, 12.064], [7.702, 4.788, 11.834], [2.041, 4.934, 5.78], [6.105, 4.55, 7.694], [6.341, 0.931, 7.32], [5.317, 10.234, 9.599], [0.314, 2.493, 8.054], [7.405, 8.448, 7.899], [0.898, 9.94, 11.092], [0.814, 1.424, 6.964], [8.409, 8.034, 5.072], [5.873, 8.886, 7.51], [4.864, 5.21, 9.916], [0.693, 5.272, 6.648], [6.042, 8.922, 10.304], [6.367, 8.988, 11.9], [3.574, 0.929, 5.855], [9.287, 2.164, 8.447], [6.936, 3.739, 10.887], [3.861, 0.274, 7.331], [4.998, 7.726, 10.052], [2.281, 0.068, 5.343], [10.129, 9.262, 10.376], [1.123, 3.488, 17.675], [1.976, 2.654, 10.806], [9.576, 2.986, 13.772], [1.167, 7.895, 8.281], [8.83, 1.392, 9.811], [9.94, 3.124, 12.196], [3.425, 7.831, 10.354], [7.872, 6.982, 7.395], [10.147, 10.115, 5.293], [5.003, 0.852, 5.057], [9.223, 8.762, 11.608], [0.009, 8.024, 9.412], [0.218, 3.897, 7.313], [6.136, 2.354, 10.615], [3.308, 9.12, 11.321], [9.927, 5.966, 5.877], [1.153, 6.205, 7.876], [7.416, 8.556, 9.51], [7.592, 0.254, 5.067], [9.509, -0.008, 14.046], [3.555, 4.084, 7.821], [7.247, 1.316, 10.076], [4.509, 2.884, 14.596], [4.94, 3.532, 17.323], [2.328, 10.33, 11.693], [6.264, 4.364, 6.062], [3.864, 5.139, 11.2], [9.403, 10.42, 9.564], [9.297, 4.534, 11.683], [4.898, 4.13, 8.734], [8.34, 0.465, 20.994], [6.743, 2.852, 5.612], [3.355, 4.049, 6.195], [2.973, 6.5, 11.154], [0.94, 9.397, 7.445], [4.732, 4.597, 5.507], [8.635, 9.6, 5.594], [4.588, 4.922, 12.611], [4.626, 9.198, 22.895], [2.258, 3.684, 16.52], [2.715, 9.954, 18.762], [3.144, 3.946, 21.061], [7.054, 2.79, 17.573], [7.395, 0.452, 24.655], [2.097, 9.196, 22.689], [0.855, 2.198, 24.278], [7.395, 7.454, 24.667], [7.092, 1.67, 13.908], [7.395, 3.947, 24.661], [4.952, 3.952, 24.704], [5.459, 5.073, 14.387], [4.951, 7.446, 24.706], [4.63, 2.2, 22.89], [6.317, 7.188, 20.263], [1.508, 4.199, 19.123], [5.914, 1.94, 19.192], [9.604, 9.826, 16.887], [0.935, 7.196, 20.304], [6.1, 2.199, 24.284], [9.873, 9.198, 22.898], [1.049, -0.035, 17.655], [3.407, 2.169, 19.158], [4.566, 0.591, 18.435], [4.953, 0.451, 24.706], [7.346, 5.707, 22.706], [6.098, 9.198, 24.287], [7.033, 3.94, 15.739], [3.368, 7.597, 20.88], [2.119, 9.143, 20.532], [0.85, 5.699, 24.28], [2.033, 2.242, 20.604], [4.948, 7.61, 18.668], [0.337, 9.454, 19.456], [3.512, 7.448, 23.175], [6.094, 5.699, 24.287], [8.68, 3.773, 20.99], [8.574, 2.166, 18.666], [8.759, 7.45, 23.188], [0.677, 8.231, 13.657], [7.345, 9.2, 22.702], [7.196, 5.282, 20.567], [4.629, 5.701, 22.887], [10.207, 3.952, 24.708], [5.776, 4.188, 21.129], [2.148, 7.452, 24.653], [6.051, 1.087, 16.862], [9.875, 5.702, 22.894], [2.43, 5.754, 20.351], [7.17, 9.09, 20.56], [2.928, 0.444, 21.103], [3.515, 3.95, 23.172], [4.019, 5.551, 15.611], [3.141, 7.332, 17.711], [2.102, 2.201, 22.689], [1.226, 6.453, 15.923], [2.148, 3.946, 24.646], [4.809, 3.69, 19.466], [3.517, 0.449, 23.172], [8.763, 3.951, 23.187], [10.208, 0.45, 24.707], [9.878, 2.202, 22.894], [0.853, 9.196, 24.279], [8.784, 7.538, 21.019], [8.765, 0.45, 23.184], [2.148, 0.447, 24.643], [6.817, 4.463, 18.786], [8.133, 8.0, 17.014], [2.099, 5.705, 22.693], [10.206, 7.447, 24.711], [7.35, 2.204, 22.7], [5.455, 9.523, 19.601], [9.763, 6.964, 18.155], [9.626, 8.899, 13.288], [8.79, 0.228, 15.619], [2.322, -0.038, 13.308], [0.852, 1.899, 17.816], [5.38, 1.617, 13.63], [3.746, 2.785, 16.289], [4.836, 9.308, 17.113], [2.982, 3.871, 10.777], [2.732, 1.259, 11.088], [8.306, 8.786, 18.94], [5.926, 6.932, 14.018], [3.468, 1.124, 16.7], [9.895, 7.929, 19.666], [4.976, 0.034, 14.297], [6.435, 7.212, 17.464], [5.127, 2.658, 9.388], [1.53, 9.858, 15.914], [2.942, 6.825, 16.071], [5.643, 10.187, 15.876], [8.292, 7.962, 13.859], [10.295, 5.95, 16.719], [4.132, 5.666, 19.306], [8.006, 3.051, 14.548], [8.56, 1.914, 15.994], [0.17, 1.8, 20.444], [7.328, 6.334, 11.609], [8.894, 6.519, 15.906], [1.975, 9.156, 14.416], [3.227, 8.012, 14.788], [6.958, 7.586, 12.795], [5.276, 1.844, 11.912], [7.264, 4.369, 13.363], [7.345, 9.581, 15.759], [8.932, 2.059, 20.342]]}, "run_times": ["melt and quench of 2 cells with the learned potential PET-MAD, 64 runs (180 atoms): 3,212 to 9,440 s each on 4 vCPUs (AMD EPYC, Intel Xeon).", "r²SCAN relaxation, 128 runs (180 atoms): 86 to 940 s each on 16 vCPUs (AMD EPYC, Intel Xeon).", "HSE06 single point, 4 runs (180 atoms): 495 to 1,134 s each on 16 vCPUs (AMD EPYC)."]}